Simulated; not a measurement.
{"formula": "YNiBi", "space_group": "F-43m", "property": "dielectric response", "method": {"name": "r²SCAN perturbation theory, at 0 K", "program": "dft", "known_error": "In our tests of r²SCAN on salts of Pb or Bi, without spin–orbit coupling, the static permittivity was typically 17% from the measured one and up to 68% (12 crystals), and the electronic permittivity was typically 26% too low where it was over 10 (6 crystals)."}, "notes": ["The indices and the reflectance, at normal incidence, hold well below the gap and above the vibrations, and the polarisability is by Clausius and Mossotti's relation.", "The listed frequencies are harmonic, at Γ and transverse, with each degenerate set given once. Stability away from Γ wasn't calculated.", "The static permittivity is for a cell that keeps its shape, so it leaves out any part from a piezoelectric strain.", "The remaining notes are on the crystal's structure and ground state.", "The ground state's two gaps alone don't show whether spin–orbit coupling has inverted the bands.", "Without spin–orbit coupling, the gap in r²SCAN of a compound of Pb, Bi or Po can be far wider than the real one, as it is in PbTe and Bi₂Te₃."], "caution": "Some of these results are doubtful; see the notes after them.", "values": {"static_permittivity": 22.5, "electronic_permittivity": 19.6, "ionic_permittivity": 2.86, "refractive_index": 4.43, "principal_refractive_indices": [4.433, 4.433, 4.433], "birefringence": 0.0, "reflectance_below_the_gap": 0.399, "electronic_polarisability_Å3_per_formula_unit": 13.8, "static_permittivity_tensor": [[22.5, 0, 0], [0, 22.5, 0], [0, 0, 22.5]], "electronic_permittivity_tensor": [[19.6, 0, 0], [0, 19.6, 0], [0, 0, 19.6]], "born_charges_e": [{"site": "Y", "mean": 2.06}, {"site": "Ni", "mean": -2.1}, {"site": "Bi", "mean": 0.04}], "infrared_active_frequencies_cm-1": [148, 180], "permittivity_that_each_adds": [0.25, 2.6], "other_optical_frequencies_cm-1": [], "highest_polar_longitudinal_frequency_cm-1": 192}, "structure": {"cell": {"a": 6.449}, "sites": [["Y", "4a", 0, 0, 0], ["Ni", "4c", 0.25, 0.25, 0.25], ["Bi", "4b", 0.5, 0.5, 0.5]], "relaxed_in": "r²SCAN", "starting_structure": "a calculated one from the Materials Project"}, "ground_state": {"method": "r²SCAN", "program": "dft", "energy_above_hull_meV_per_atom": 0, "magnetic_order": "none"}, "notes_on_the_results": {"notes": ["The k-mesh may be coarse for the vibrations. It wasn't refined further, since a small error in their forces would change the static permittivity by under 4%.", "The least direct gap is only 0.89 eV in r²SCAN, whose gaps are usually too narrow, and spin–orbit coupling is left out, so the electronic permittivity and the figures that follow from it may be far off.", "Of the 2.86 that the ions add to the mean permittivity, 2.60 comes from the vibration at 180 cm⁻¹ (kinetic energy 57% Y and 41% Ni) and 0.25 from that at 148 cm⁻¹ (43% Ni, 39% Bi and 18% Y). The polar vibrations' mean frequency, weighted by what each adds and taken over inverse squares, is 176 cm⁻¹.", "The lowest optical vibration's kinetic energy is 43% Ni, 39% Bi and 18% Y, and the highest one's 57% Y and 41% Ni.", "Spin–orbit coupling may invert the bands, and these values, which leave it out, could then be far off."]}, "run_times": {"this_property": ["r²SCAN DFPT Γ-point phonons, permittivity and Born charges with their ground state (3 atoms, 7×7×7 k-mesh, 7×7×7 k-mesh for the density and further k-points of its own for the field's response): 22 s on 4 vCPUs (AMD EPYC)."]}}